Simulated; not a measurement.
{"formula": "K2ZnCl4", "space_group": "Pnma", "property": "spin–orbit splittings at the band edges", "method": {"name": "r²SCAN with spin–orbit coupling", "program": "dft", "known_error": "In our tests on 11 semiconductors with no atom heavier than tellurium, r²SCAN's split-off energies were typically 5% under the measured ones (in Carrier and Wei, arXiv:cond-mat/0403409), while its gaps are usually too narrow, and its spin splittings have had only one test against measurement (Sakano et al., arXiv:1205.3005)."}, "notes": ["The bands, and so the gap, were made self-consistent with spin–orbit coupling, with no atom moved.", "The crystal has an inversion, which with time reversal keeps every level twofold, so no band's spins are split.", "The remaining notes are on the crystal's structure and ground state.", "A real form can lie above another if it is made at high pressure or temperature. DFT can also misrank two forms, as r²SCAN puts rutile above anatase, and hcp Co above bcc.", "The gap of a halide in r²SCAN+rVV10 is typically 25 to 35% too narrow, by our tests."], "values": {"r²SCAN_gap_without_the_coupling_eV": 5.21, "r²SCAN_gap_with_the_coupling_eV": 5.21, "valence_top_at": "Γ", "conduction_bottom_at": "Γ", "valence_spin_splitting_meV": 0, "valence_spin_splitting_coefficient_α_eV_Å": 0, "conduction_spin_splitting_meV": 0, "conduction_spin_splitting_coefficient_α_eV_Å": 0}, "structure": {"cell": {"a": 8.831, "b": 7.013, "c": 12.403}, "sites": [["K", "4c", 0.0192, 0.25, 0.1785], ["K", "4c", 0.3845, 0.25, 0.9303], ["Zn", "4c", 0.2838, 0.25, 0.5747], ["Cl", "4c", 0.0362, 0.25, 0.9204], ["Cl", "4c", 0.1861, 0.25, 0.4052], ["Cl", "8d", 0.1775, 0.5062, 0.6538]], "relaxed_in": "r²SCAN+rVV10", "starting_structure": "a calculated one from the Materials Project"}, "ground_state": {"method": "r²SCAN+rVV10", "program": "dft", "energy_above_hull_meV_per_atom": 8, "magnetic_order": "none"}, "notes_on_the_results": {"notes": ["Without the coupling, neither edge is a threefold level that lies clear of the other bands, so no split-off energy is given.", "The remaining notes are on the crystal's structure and ground state.", "The crystal lies 8 meV per atom above another structure of this formula, in space group Pna2_1."]}, "run_times": {"this_property": ["r²SCAN single point (28 atoms, 18 k-points): 21 s on 4 vCPUs (AMD EPYC).", "r²SCAN single point (28 atoms, 48 k-points): 16 s on 16 vCPUs (AMD EPYC).", "r²SCAN single point with band energies (28 atoms, 18 k-points, bands at 44 k-points): 21 s on 16 vCPUs (Intel Xeon).", "r²SCAN single point with band energies (28 atoms, 18 k-points, bands at 4 k-points): 22 s on 4 vCPUs (AMD EPYC).", "r²SCAN+SOC single point with band energies (28 atoms, 18 k-points, with a search for the band edges over many further k-points): 27 s on 16 vCPUs (AMD EPYC).", "Together these used 20 vCPU-minutes."]}}